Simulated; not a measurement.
{"formula": "Ag2(SO4)F", "space_group": "C2", "property": "electric field gradients and quadrupole couplings", "method": {"name": "r²SCAN+rVV10", "program": "dft", "known_error": "In our tests on 74 crystals, 83 quadrupole couplings of various elements lay typically 10% from the measured ones, and within 25% four times in five, though small ones can be far off."}, "notes": ["The gradients are for atoms at rest. Vzz is the tensor's principal value of largest size. A coupling is the size of eQVzz/h, for the isotope's tabulated quadrupole moment Q (Stone, IAEA, INDC(NDS)-0833, 2021). A site's number counts its element's sites in the structure's order."], "caution": "Some of these results are doubtful; see the notes after them.", "values": {"sites": {"Ag": {"Vzz_1e21_V_per_m2": 1.4, "asymmetry": 0.58}, "S": {"Vzz_1e21_V_per_m2": -0.8, "asymmetry": 0.93, "isotope": "33S", "quadrupole_coupling_size_MHz": 1.35, "highest_NQR_line_MHz": 0.765}, "O1": {"Vzz_1e21_V_per_m2": 12.9, "asymmetry": 0.29, "Vzz_axis": "towards a neighbouring S", "isotope": "17O", "quadrupole_coupling_size_MHz": 8.0, "highest_NQR_line_MHz": 2.36}, "O2": {"Vzz_1e21_V_per_m2": 12.0, "asymmetry": 0.96, "Vzz_axis": "towards a neighbouring S", "isotope": "17O", "quadrupole_coupling_size_MHz": 7.45, "highest_NQR_line_MHz": 1.98}, "F": {"Vzz_1e21_V_per_m2": 17.4, "asymmetry": 0.17}}}, "structure": {"cell": {"a": 7.3, "b": 5.873, "c": 4.993, "beta": 111.18}, "sites": [["Ag", "4c", 0.1808, 0, 0.2705], ["S", "2a", 0, 0.5028, 0], ["O", "4c", 0.0518, 0.3619, 0.2619], ["O", "4c", 0.1697, 0.6518, 0.0149], ["F", "2b", 0, 0.894, 0.5]], "relaxed_in": "r²SCAN+rVV10", "starting_structure": "a calculated one from the Alexandria database"}, "ground_state": {"method": "r²SCAN+rVV10", "program": "dft", "energy_above_hull_meV_per_atom": 32, "magnetic_order": "none"}, "notes_on_the_results": {"notes": ["By Löwdin's projections, O1's p orbital along the axis of Vzz holds 1.45 electrons, and the two across it 1.77 each on average; O2's p orbital along the axis of Vzz holds 1.46 electrons, and the two across it 1.76 each on average. These counts move charge from anions to cations, so they compare only between sites with like neighbours, and to about 0.03 electron. In our tests such counts followed large changes of a gradient, but not always those of about 10%.", "At Ag, S and F, a coarser mesh of k-points may change the gradient by up to a quarter, or by 0.04 × 10²¹ V/m² where it is small.", "Where the asymmetry is near 1, Vzz's sign and axis say little.", "The remaining notes are on the crystal's structure and ground state.", "The crystal's relaxation began in space group I222 with 8 atoms in the primitive cell, and didn't keep that symmetry.", "By the formula's charges, there are holes on its Ag or its anions, which r²SCAN+rVV10 may spread too far. So the real crystal may have moments or a gap, as most other salts with such holes do in our calculations."]}, "run_times": {"this_property": ["r²SCAN+rVV10 single point with electric field gradients, 2 runs (16 atoms): 30 s (486 k-points) and 50 s (968 k-points) on 16 vCPUs (AMD EPYC).", "r²SCAN+rVV10 single point (16 atoms, 576 k-points): 46 s on 16 vCPUs (Intel Xeon).", "Together these used 34 vCPU-minutes."]}}